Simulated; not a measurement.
{"formula": "Zr3TaC4", "space_group": "Pm-3m", "property": "surface energy and work function", "of": {"face": "(2 1 0)", "terminations": ["ZrTaC2, with Zr2C2 at 1.04 Å beneath it as cut", "Zr2C2, with ZrTaC2 at 1.04 Å beneath it as cut"]}, "method": {"name": "r²SCAN on a slab", "program": "dft", "known_error": "In our r²SCAN tests, work functions were 0.2 eV too low on average and up to 0.7 (37 faces of 16 crystals), and five elements' mean surface energies within 21% of measurement; compounds' are untested."}, "notes": ["The surface stress is rough: in our test on one face of a metal, it went from 0.8 to 1.9 N/m with the mesh and the thickness.", "The cut breaks 20.8 Zr–Ta (3.28 Å), 20.8 Zr–Zr (3.28 Å), 18.7 Zr–C (2.32 Å) and 6.2 Ta–C (2.32 Å) bonds per nm², for the two new faces together.", "The slab's two sides differ, so its energy and stress are their means, and any pair of numbers is in the order of the terminations.", "The slab is bare and stoichiometric. A learned potential (PET-OMat) chose its cut and starting positions, from which r²SCAN relaxed it, with its middle held. A reconstruction may have been missed, and no other thickness was tried.", "The values leave out spin–orbit coupling."], "caution": "The crystal's structure or ground state is in some doubt; see the notes after the results.", "structure": {"cell": {"a": 4.64}, "sites": [["Zr", "3c", 0, 0.5, 0.5], ["Ta", "1a", 0, 0, 0], ["C", "1b", 0.5, 0.5, 0.5], ["C", "3d", 0.5, 0, 0]], "relaxed_in": "r²SCAN", "starting_structure": "a calculated one, made by putting other elements into a structure from the Materials Project or the Crystallography Open Database and relaxing it with the learned potential PET-OMat", "slab": {"atoms": 40, "thickness_A": 10.4, "surface_cell": {"a": 4.64, "b": 10.38, "gamma": 90.0}}}, "values": {"mean_surface_energy_J_per_m2": 2.49, "work_function_eV": [3.4, 3.17], "mean_tensile_surface_stress_averaged_over_directions_N_per_m": 1.2, "outer_atoms_move_out_from_slab_middle_A": [{"Zr": -0.09, "Ta": -0.24, "C": {"least": -0.16, "greatest": -0.01}}, {"Zr": -0.06, "C": -0.05}]}, "ground_state": {"method": "r²SCAN", "program": "dft", "energy_above_hull_meV_per_atom": 26, "magnetic_order": "none"}, "notes_on_the_results": {"notes": ["The remaining notes are on the crystal's structure and ground state.", "Another structure of this formula, one from Alexandria in space group Cmmm, lies 25 meV per atom below the crystal."]}, "run_times": {"this_property": ["The learned potential PET-OMat, first guess at the structure, which DFT may not use (8 atoms): 13 s on 4 vCPUs (AMD EPYC).", "The learned potential PET-OMat, screening and relaxations of candidate slabs, 3 runs (at most 112 atoms): from 24 s (1 face) to 73 s (7 faces) on 16 vCPUs, summing to 2.0 min.", "r²SCAN relaxation in a fixed cell (24 atoms, 64 k-points, cell with vacuum, 5 steps): 10 s on 16 vCPUs (AMD EPYC).", "r²SCAN single point (24 atoms, 144 k-points, cell with vacuum): 15 s on 16 vCPUs (AMD EPYC).", "r²SCAN single point (8 atoms, 2,016 k-points): 25 s on 4 vCPUs (Intel Xeon Platinum 8488C).", "r²SCAN relaxation in a fixed cell, 2 runs (cell with vacuum): 29 s (40 atoms, 32 k-points, 5 steps) and 45 s (32 atoms, 48 k-points, 7 steps) on 16 vCPUs (AMD EPYC).", "r²SCAN single point, 3 runs: from 28 s (8 atoms, 2,160 k-points) to 2.5 min (32 atoms, 108 k-points, cell with vacuum) on 4 vCPUs, summing to 3.9 min.", "r²SCAN single point (40 atoms, 72 k-points, cell with vacuum): 79 s on 16 vCPUs (Intel Xeon).", "Together these used 98 vCPU-minutes.", "These runs were for 3 cuts of its faces together."]}}